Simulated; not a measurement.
{"formula": "Tl3MnPu2Te6", "space_group": "C2/m", "property": "magnetic ground state among collinear orders", "method": {"name": "r²SCAN+rVV10", "program": "dft", "known_error": "On compounds of Ce, Yb and the actinides in our tests, it told rightly whether a magnet has a net moment or is an antiferromagnet in 29 of 41, and gave moments to 30 of 43 that have no magnetic order."}, "notes": ["The moments are spins alone, and a site's is that within a sphere whose radius is about 0.4 of its atom's shortest bond.", "A label such as Te1 counts that element's sites, in the structure's order.", "The values with spin–orbit coupling rest on a further run, with no atom moved and the spins started along c. All the others leave it out. A small change in an actinide's spin doesn't show that the coupling matters little.", "The polarisation is averaged over about 0.1 eV.", "Moments that are too large can reverse the polarisation's sign, as they do in iron.", "A partly filled 5f shell has several states in r²SCAN, and a calculation can end in one that is up to 0.1 eV per atom above the lowest, with another gap and another ranking of the magnetic orders. In our tests, r²SCAN's volumes for metals with moments on plutonium ran from 6% too small to 10% too large.", "The moments on plutonium are the spins alone, without the orbital moment, which opposes the spin and is usually as large or larger. The real moments on plutonium, and their order, may be quite different, and in many such metals they vanish. With five 5f electrons plutonium's real moment is about 1 μB at most, and with six it is zero, so a larger spin here doesn't mean a larger real moment.", "In our tests, without rVV10, r²SCAN made most magnetic metals' net moments too large, a few by over half. A weak moment can be several times too large, and even a large one may not be real.", "DFT can miss strong correlation in the 5f bands of plutonium, so the real states at the Fermi level may be quite different."], "caution": "Some of these results are doubtful; see the notes after them.", "values": {"magnetic_order": "ferromagnetic", "kind_of_order_is_decided_in_this_method": true, "net_moment_μB_per_formula_unit": 14.15, "magnetisation_T": 0.41, "site_moments_μB": {"Mn": 4.36, "Pu": 4.91, "Te1": -0.09, "Te2": -0.1}, "spin_polarisation_at_fermi_level_percent": 84, "with_spin_orbit": {"sizes_of_spin_moments_μB": {"Mn": 4.4, "Pu": 4.64}, "net_spin_moment_μB_per_formula_unit": 13.82}, "without_it_on_the_same_k_points": {"sizes_of_spin_moments_μB": {"Mn": 4.36, "Pu": 4.91}, "net_spin_moment_μB_per_formula_unit": 14.13}, "list_of_orders": [{"order": "parallel spins", "energy_meV_per_magnetic_atom": 0}, {"order": "spins opposed in half of the Pu–Pu pairs at 4.35 Å, 1/4 at 4.43 Å, half of the Mn–Pu pairs at 4.45 Å and 1/4 at 8.29 Å", "energy_meV_per_magnetic_atom": 12.6}, {"order": "spins opposed in none of the Pu–Pu pairs at 4.35 Å, none at 4.43 Å, none of the Mn–Pu pairs at 4.45 Å and all at 8.29 Å", "energy_meV_per_magnetic_atom": 14.1}, {"order": "spins opposed in all of the Pu–Pu pairs at 4.35 Å, half at 4.43 Å, none of the Mn–Pu pairs at 4.45 Å and half at 8.29 Å", "energy_meV_per_magnetic_atom": 23}, {"order": "Mn opposed to Pu (spins opposed in none of the Pu–Pu pairs at 4.35 Å, none at 4.43 Å, all of the Mn–Pu pairs at 4.45 Å and all at 8.29 Å)", "energy_meV_per_magnetic_atom": 50}]}, "structure": {"cell": {"a": 7.605, "b": 13.237, "c": 8.326, "beta": 107.97}, "sites": [["Tl", "2a", 0, 0, 0], ["Tl", "4g", 0, 0.3237, 0], ["Mn", "2d", 0, 0.5, 0.5], ["Pu", "4h", 0, 0.1645, 0.5], ["Te", "4i", 0.2557, 0, 0.7207], ["Te", "8j", 0.2267, 0.3428, 0.7085]], "relaxed_in": "r²SCAN+rVV10", "starting_structure": "a calculated one from the Alexandria database"}, "ground_state": {"method": "r²SCAN+rVV10", "program": "dft", "energy_above_hull_meV_per_atom": 34}, "notes_on_the_results": {"notes": ["By their coarse meshes of k-points, the list's energies can be several meV off.", "This is the lowest state found from 11 collinear starts. The list's distances and energies, per Mn or Pu atom, are from rougher runs with fewer k-points, on the structure relaxed from parallel spins. With the two compared states relaxed and with the full k-points, the best other state of short period (spins opposed in none of the Pu–Pu pairs at 4.35 Å, none at 4.43 Å, none of Mn–Pu at 4.45 Å and all at 8.29 Å) lies 6.9 meV per Mn or Pu atom higher. An order that turns over less often, as with two layers up and two down, or unevenly, as with one spin in four, lies closer to parallel spins, at +5.6 meV per Mn or Pu atom with the full k-points, but isn't counted as the best other state. The list leaves out further states, from +17.1 up.", "Spin–orbit coupling takes the ground state's density of states at the Fermi level from 0.36 to 0.45 per eV per atom."]}}